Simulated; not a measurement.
{"material": "amorphous Si₉₄Ca₆ oxynitride with 52% N", "nominal_atomic_percent": {"Ca": 2.36, "N": 31.52, "O": 29.1, "Si": 37.01}, "how_its_cells_were_made": "The learned potential PET-MAD-S 1.6 cooled 6 melts of about 102 atoms (starting temperature 3700 to 4200 K) at 82 to 92 K/ps, with its pressure corrected to DFT's, to 45% of their starting temperature, and then to 300 K in a few ps. VASP, in r²SCAN+rVV10 without spin, then relaxed each glass's atoms and volume at 0 K. Springs kept the hot anions from pairing. So fast a quench leaves more disorder than a real glass has, and the composition may really crystallise or unmix.", "cell": "Number 2 of 6. One cell's values scatter about the glass's.", "atoms_in_the_cell": {"Ca": 3, "N": 32, "O": 29, "Si": 37}, "structure": {"method": "A learned potential's quench, last relaxed in r²SCAN+rVV10 by our DFT code.", "cubic_cell_side_angstrom": 10.678, "positions_angstrom": {"Ca": [[5.79, 9.84, 3.66], [7.88, 2.53, 2.35], [10.18, 9.46, 9.4]], "N": [[3.78, 3.33, 4.88], [3.74, 8.61, 4.05], [9.94, 0.78, 6.2], [0.53, 8.13, 7.99], [0.31, 7.53, 10.65], [0.28, 2.87, 4.83], [5.12, 3.68, 2.49], [6.93, 0.05, 6.25], [8.72, 6.75, 4.3], [5.67, 8.17, 5.82], [1.12, 2.24, 0.32], [4.7, 1.66, 6.92], [8.31, 8.32, 2.05], [1.82, 3.64, 8.91], [0.41, 0.4, 3.58], [10.39, 5.58, 8.8], [3.41, 6.11, 5.17], [8.93, 2.1, 0.14], [6.06, 5.18, 4.66], [1.6, 4.98, 0.85], [6.45, 3.06, 0.34], [10.12, 10.5, 1.03], [2.24, 10.38, 1.57], [10.45, 3.26, 2.45], [3.05, 8.13, 6.92], [2.53, 7.64, 1.55], [3.12, 9.12, 9.75], [7.62, 2.36, 6.75], [6.94, 9.03, 8.4], [2.15, 2.45, 2.62], [8.09, 4.1, 8.93], [10.14, 3.24, 7.39]], "O": [[4.0, 4.28, 10.53], [0.13, 8.53, 2.83], [0.78, 5.29, 4.01], [6.6, 7.47, 0.12], [4.99, 7.33, 8.69], [1.11, 9.76, 5.83], [4.59, 6.36, 2.53], [4.24, 1.04, 3.17], [6.08, 2.02, 4.5], [0.43, 0.91, 9.21], [4.0, 1.84, 0.78], [7.66, 0.26, 2.5], [3.14, 1.24, 9.03], [2.29, 6.2, 9.28], [1.01, 7.33, 5.41], [4.17, 4.26, 7.04], [8.14, 5.05, 6.45], [8.48, 0.43, 8.48], [4.65, 9.87, 7.73], [1.95, 2.13, 6.72], [7.02, 5.75, 2.15], [1.34, 5.01, 6.62], [9.27, 9.35, 4.64], [5.88, 0.78, 9.26], [7.74, 10.0, 10.68], [7.78, 6.66, 8.66], [4.55, 8.96, 1.59], [8.69, 5.93, 0.31], [8.65, 4.19, 4.11]], "Si": [[0.74, 6.94, 9.12], [4.89, 3.24, 0.79], [4.7, 2.55, 3.71], [1.4, 8.36, 6.61], [6.53, 7.55, 9.17], [3.79, 8.44, 8.43], [7.17, 10.45, 9.27], [7.79, 3.02, 10.15], [3.48, 2.81, 6.48], [10.5, 10.32, 5.04], [1.19, 3.45, 1.51], [0.72, 2.04, 3.44], [7.68, 6.91, 1.2], [10.37, 1.32, 0.09], [4.51, 0.74, 8.35], [1.68, 5.89, 5.28], [5.68, 5.28, 2.95], [7.85, 5.49, 4.89], [4.03, 7.8, 5.49], [3.08, 1.17, 1.96], [0.64, 9.99, 2.23], [8.39, 0.82, 6.88], [3.84, 7.8, 2.63], [6.15, 9.3, 6.88], [1.33, 6.7, 0.95], [4.49, 4.84, 5.49], [2.53, 4.76, 10.02], [8.78, 5.61, 9.38], [8.46, 3.72, 7.3], [0.29, 2.19, 6.35], [6.21, 1.64, 6.09], [9.28, 8.08, 3.55], [10.29, 4.15, 3.92], [0.59, 4.41, 7.93], [8.43, 9.99, 1.47], [3.11, 9.09, 0.7], [1.73, 1.98, 9.42]]}}, "density": {"method": "The volume that VASP's r²SCAN+rVV10 gave after the learned potential's quench.", "known_error": "It was 4% from the measured density (root mean square) in 45 oxide glasses and dense films.", "g_per_cm3": 2.83}, "thermal_conductivity": {"method": "Calculated by the harmonic theory of Allen and Feldman, in r²SCAN+rVV10 without spin, by our plane-wave PAW DFT code. That relaxed the cell's atoms again at its volume, to 0.003 eV/Å, and found its force constants by perturbation theory, at 500 eV and Γ. They were interpolated to 4×4×4 wavevectors, with the long-ranged forces of the Born charges. A mode's diffusivity sums its couplings to the others by the heat flux, and we gave that sum's delta function a Gaussian's standard deviation of 1.6 meV, which is four spacings of the lower half of the modes. The modes have Bose–Einstein statistics, and the structure is frozen at every temperature. Anharmonicity, the long free paths of sound waves, any electrons' heat and a film's interfaces are left out.", "known_error": "It usually reads low, and it failed its check on films. For about 55 bulk oxide glasses at room temperature, it gave a median 0.8 of the measured value, and 0.65 to 1.1 for eight in ten. About a quarter of those were measured as diffusivities, which we multiplied by our own heat capacities. For 19 oxide and nitride films the median was 0.8 too, but that range was 0.5 to 1.6, and it predicted the changes between one laboratory's films no better than assuming none. In–Zn and In–Ga–Zn oxides read 0.45 to 0.75, and no oxide of Hf or Zr could be checked. Other temperatures are nearly unchecked, and the cold values can be much lower still, as Si₃N₄'s was at 100 K.", "at_300_k_w_per_m_k": 1.14, "along_x_y_and_z_at_300_k_w_per_m_k": [1.15, 1.17, 1.1], "by_temperature_w_per_m_k": {"100 K": 0.457, "150 K": 0.707, "200 K": 0.894, "250 K": 1.03, "300 K": 1.14, "400 K": 1.28, "500 K": 1.37, "600 K": 1.42}}, "dielectric_response": {"method": "Perturbation theory in r²SCAN+rVV10 by our DFT code, on a shifted 2×2×2 mesh, with the ions' part from the harmonic modes at Γ. One soft mode can dominate that part in a cell.", "known_error": "These weren't themselves checked against measurements. In 356 oxide cells both constants were a median 2% above those of a method in VASP, whose static constant erred by about 25% against measured oxides. That one was 1.6 to 1.8 times too high for five of nine films with much La or Zr, and only 0.4 to 0.6 of the four highest measured constants, those of Nb₂O₅, SrTa₂O₆, LaLuO₃ and a bismuth borate.", "electronic_dielectric_constant": 3.26, "static_dielectric_constant": 7.24, "mean_born_charges_e": {"Ca": 2.42, "N": -2.23, "O": -1.91, "Si": 3.24}}, "run_times": ["r²SCAN+rVV10 relaxation, perturbation theory with a field and Allen–Feldman sums in our DFT code (101 atoms): 264 s on 16 vCPUs (AMD EPYC)."]}